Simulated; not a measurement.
{"material": "amorphous SiO₂/largely crystalline HfO₂ with an oxide layer of 75% Ac and 25% Ga", "family": "dipole layers between amorphous silica and largely crystalline hafnia", "design": {"dopant": "Ac", "codopant": "Ga", "share": 25}, "added_cations_1e14_per_cm2": {"Ac": 5.44, "Ga": 1.81}, "method": "Learned potentials made this structure. NEP89 quenched the two films, and PET-MAD relaxed them, and then, with every mass set to 25 u, melted the middle of the stack at 5000 K, held it at 3200 K for 4.5 ps, cooled it to 1400 K in 9 ps and then to 100 K, and relaxed it. r²SCAN at 500 eV (PAW, Γ point, dipole correction) then relaxed it for up to 12 steps, towards 0.12 eV/Å. Atoms tagged 0 stayed where the potentials put them, and those tagged 2 moved as one body. The undoped stacks' and crystalline oxides' values were calculated beforehand in the DFT code, with the same PAW files. A threshold shift is the vacuum step of a blank, which is the same stack with a layer of HfO₂, less this stack's.", "check_against_measurements": "This method missed its check: for six elements, differences between mean shifts were 0.32 V off, where 0.25 was allowed and predicting no change gives 0.44. That supports a large change's direction, and not its size. The other quantities are unchecked. No measured shift was compared for Ac. No measured shift was compared for Ga.", "limits": "There is no silicon channel, gate metal or fixed charge, and the layer was put at the interface by hand. The potentials have no explicit long-range electrostatics. PET-MAD's energies favour large dipoles more than r²SCAN's do, so it probably exaggerates differences between layers. The slab's free faces can set its gap. The melt's height is fixed by an assumed volume for each oxide, which the added thickness mostly repeats.", "note": "This is one small glass. Its step scatters from glass to glass by 0.6 to 1.2 V, depending on the layer, so only the mean of many is a prediction. A state's shares are as the DFT code divides it among the atoms, and another division would give other shares.", "zero_of_the_shifts": "The blank only adds HfO₂ to HfO₂, which should shift nothing, yet its vacuum step lies 0.26 ± 0.05 V from that of the stack with no layer, for an unknown cause. So the zero of these shifts is unsure by about that much, and those from the blank were mostly more negative than the measured ones.", "threshold_shift_of_all_cells_V": {"mean": -0.491, "standard_error": 0.072, "cells": 126, "mean_from_the_stack_with_no_layer": -0.238}, "r2SCAN": {"vacuum_step_hafnia_less_silica_eV": -1.421, "slab_gap_eV": 4.117, "highest_filled_state_shares": {"O": 0.95, "Si": 0.0, "Hf": 0.03, "Ac": 0.02, "Ga": 0.0}, "lowest_empty_state_shares": {"O": 0.49, "Si": 0.0, "Hf": 0.45, "Ac": 0.02, "Ga": 0.03}, "threshold_shift_V": -0.224, "largest_force_left_eV_per_angstrom": 0.126, "dopants": {"Ac": {"effective_coordination_number": 5.58, "oxygen_bond_angstrom": 2.549, "share_of_its_oxygens_on_Si": 0.48, "share_of_its_oxygens_on_Hf": 0.59}, "Ga": {"effective_coordination_number": 4.39, "oxygen_bond_angstrom": 1.91, "share_of_its_oxygens_on_Si": 0.11, "share_of_its_oxygens_on_Hf": 0.89}}, "Si_O_Si_bridges": 42, "oxygens_on_one_Si": 12, "O_O_bonds": 0}, "structure_from_the_learned_potentials": {"cell_angstrom": [10.5, 10.5, 29.0], "elements": "O Si Si O O Si Si O O Si O O Si O O O O O Si O O O O O O O O O Si O O Si O O O Si Si O O O Si O O O Si O O Si O O Si Si Si O Si O O O O Si O O Si Si Si O Si Si O O O O O O Hf O Hf Hf O O O O Hf Hf O Hf O O O O O O Hf Hf O O Hf Hf O O Hf O O Hf Hf O O O O Hf Hf O O Hf O O Hf O O O O O Hf O O Hf O Hf O Hf O O O O Hf O O O Hf O O O O Hf O O O Ac O Ac Ga O Ac O O O Ac O Ac O Ga Ac O O", "tags": "01110100000101101000111101010101000000001111011110100011100101011101100111221122212122111222121122112212222111121121112212121211122222121122112111111111111111111111", "positions_angstrom": [[0.079, 10.281, 7.406], [7.64, 3.44, 15.54], [7.037, 5.711, 10.717], [0.648, 3.442, 9.531], [1.404, 2.57, 7.202], [6.963, 3.304, 8.866], [5.028, 10.358, 6.77], [2.867, 2.865, 5.092], [10.083, 4.404, 7.426], [9.795, 4.608, 5.814], [2.537, 8.238, 8.174], [9.688, 2.669, 11.685], [1.362, 2.436, 5.581], [6.734, 9.363, 10.547], [4.599, 0.312, 10.772], [9.0, 10.304, 5.247], [7.75, 5.178, 12.044], [5.268, 10.115, 8.35], [1.043, 3.939, 8.002], [8.203, 4.44, 5.463], [8.658, 9.138, 8.824], [5.619, 6.302, 11.351], [1.794, 3.959, 19.54], [0.741, 9.453, 9.631], [4.459, 1.349, 6.467], [8.444, 2.679, 14.356], [0.972, 0.906, 5.19], [4.426, 8.223, 10.073], [0.024, 10.211, 5.769], [0.745, 7.231, 10.254], [4.045, 9.175, 6.237], [5.316, 1.774, 11.059], [6.815, 3.069, 7.246], [0.403, 8.743, 5.247], [2.076, 5.134, 7.607], [9.358, 0.05, 8.458], [3.682, 5.298, 7.829], [0.218, 3.483, 5.054], [10.279, 6.094, 5.364], [7.656, 1.917, 5.128], [4.219, 6.701, 10.594], [3.546, 2.795, 14.193], [8.493, 3.169, 9.352], [4.136, 2.751, 11.607], [0.621, 7.326, 5.988], [3.888, 5.625, 9.422], [6.514, 1.549, 12.106], [5.235, 9.614, 9.89], [7.837, 6.976, 10.074], [2.228, 7.192, 5.777], [0.395, 8.683, 11.064], [4.264, 2.882, 5.938], [7.805, 0.562, 5.992], [8.265, 0.832, 7.537], [9.816, 2.605, 10.076], [5.93, 2.307, 9.638], [6.616, 4.8, 9.44], [6.435, 10.212, 5.988], [4.238, 3.925, 7.196], [2.59, 5.83, 13.08], [4.31, 6.599, 7.076], [3.141, 6.663, 11.79], [3.308, 7.849, 6.786], [2.915, 2.82, 12.705], [1.054, 8.05, 8.808], [9.741, 1.006, 9.712], [7.058, 3.302, 5.675], [8.095, 8.544, 10.202], [4.507, 0.748, 15.96], [5.545, 3.432, 5.059], [0.199, 7.421, 7.572], [1.921, 1.571, 12.645], [4.605, 7.675, 20.007], [0.081, 9.64, 15.307], [4.25, 3.762, 22.42], [0.369, 3.765, 23.895], [6.046, 6.971, 18.286], [5.604, 9.581, 16.026], [5.666, 5.517, 21.938], [3.136, 5.512, 22.132], [2.81, 0.261, 23.943], [8.053, 5.049, 15.355], [6.914, 2.011, 23.521], [0.46, 5.507, 19.748], [8.388, 5.512, 22.133], [6.915, 9.01, 23.521], [0.399, 4.172, 15.268], [2.426, 1.504, 19.051], [9.74, 3.697, 20.244], [8.06, 7.26, 23.944], [5.619, 3.765, 23.893], [5.663, 2.015, 21.935], [4.31, 1.806, 19.623], [1.665, 9.01, 23.522], [3.643, 5.861, 14.305], [7.483, 5.536, 18.309], [1.665, 5.511, 23.523], [4.252, 7.262, 22.422], [2.317, 8.877, 16.99], [6.027, 3.455, 15.378], [1.665, 2.011, 23.521], [0.369, 0.265, 23.894], [9.602, 0.449, 20.31], [9.502, 3.762, 22.421], [9.501, 7.264, 22.421], [0.368, 7.266, 23.897], [0.414, 2.016, 21.937], [6.227, 0.928, 19.372], [4.955, 9.02, 18.003], [9.537, 9.076, 19.574], [8.811, 8.64, 15.653], [3.137, 9.011, 22.133], [4.012, 10.389, 20.299], [0.899, 3.086, 16.758], [8.06, 0.261, 23.943], [4.372, 3.716, 20.282], [0.764, 10.306, 17.173], [4.832, 2.886, 17.994], [2.81, 7.259, 23.945], [3.136, 2.014, 22.132], [9.805, 7.164, 20.218], [8.387, 9.012, 22.133], [4.305, 2.693, 15.99], [2.811, 3.761, 23.946], [6.682, 7.666, 16.487], [9.501, 0.263, 22.42], [7.422, 8.419, 19.318], [5.846, 9.496, 19.892], [9.413, 9.516, 17.642], [4.25, 0.263, 22.42], [5.618, 0.266, 23.893], [0.416, 5.516, 21.938], [8.387, 2.013, 22.131], [5.618, 7.265, 23.896], [2.89, 8.506, 18.943], [0.415, 9.015, 21.937], [9.792, 7.013, 16.417], [10.458, 1.718, 18.038], [6.916, 5.511, 23.522], [5.666, 9.015, 21.938], [1.082, 9.474, 19.135], [2.711, 3.958, 16.912], [8.061, 3.761, 23.945], [0.702, 2.093, 19.862], [1.199, 6.424, 13.668], [8.13, 3.06, 17.025], [4.706, 8.693, 14.576], [1.723, 6.39, 16.107], [8.159, 7.752, 14.048], [9.858, 4.658, 13.161], [8.85, 5.552, 17.013], [7.399, 10.152, 15.335], [7.463, 3.126, 19.231], [10.407, 4.852, 17.845], [1.147, 9.158, 12.356], [2.172, 4.3, 12.554], [8.427, 0.813, 12.958], [4.46, 5.846, 17.903], [6.147, 6.54, 14.132], [1.931, 6.743, 18.96], [3.553, 4.426, 18.684], [2.385, 10.243, 14.015], [1.608, 1.336, 16.031], [9.247, 8.876, 11.333]]}, "structure_after_r2SCAN": {"cell_angstrom": [10.5, 10.5, 29.0], "elements": "O Si Si O O Si Si O O Si O O Si O O O O O Si O O O O O O O O O Si O O Si O O O Si Si O O O Si O O O Si O O Si O O Si Si Si O Si O O O O Si O O Si Si Si O Si Si O O O O O O Hf O Hf Hf O O O O Hf Hf O Hf O O O O O O Hf Hf O O Hf Hf O O Hf O O Hf Hf O O O O Hf Hf O O Hf O O Hf O O O O O Hf O O Hf O Hf O Hf O O O O Hf O O O Hf O O O O Hf O O O Ac O Ac Ga O Ac O O O Ac O Ac O Ga Ac O O", "tags": "01110100000101101000111101010101000000001111011110100011100101011101100111221122212122111222121122112212222111121121112212121211122222121122112111111111111111111111", "positions_angstrom": [[0.079, 10.281, 7.406], [7.913, 3.186, 15.423], [7.072, 5.638, 10.628], [0.703, 3.427, 9.514], [1.404, 2.57, 7.202], [7.042, 3.233, 8.85], [5.028, 10.358, 6.77], [2.867, 2.865, 5.092], [10.083, 4.404, 7.426], [9.795, 4.608, 5.814], [2.537, 8.238, 8.174], [9.783, 2.693, 11.642], [1.362, 2.436, 5.581], [6.756, 9.252, 10.489], [4.679, 0.245, 10.81], [9.0, 10.304, 5.247], [7.778, 5.074, 11.935], [5.268, 10.115, 8.35], [1.043, 3.939, 8.002], [8.203, 4.44, 5.463], [8.66, 9.122, 8.766], [5.688, 6.285, 11.262], [2.373, 3.594, 19.228], [0.718, 9.416, 9.617], [4.459, 1.349, 6.467], [8.734, 2.477, 14.246], [0.972, 0.906, 5.19], [4.436, 8.196, 9.998], [0.024, 10.211, 5.769], [0.765, 7.175, 10.216], [4.045, 9.175, 6.237], [5.48, 1.693, 11.025], [6.815, 3.069, 7.246], [0.403, 8.743, 5.247], [2.076, 5.134, 7.607], [9.358, 0.05, 8.458], [3.682, 5.298, 7.829], [0.218, 3.483, 5.054], [10.279, 6.094, 5.364], [7.656, 1.917, 5.128], [4.283, 6.682, 10.539], [3.714, 2.501, 13.905], [8.588, 3.195, 9.284], [4.322, 2.77, 11.388], [0.621, 7.326, 5.988], [3.916, 5.589, 9.403], [6.609, 1.451, 12.12], [5.267, 9.572, 9.87], [7.874, 6.877, 9.927], [2.228, 7.192, 5.777], [0.381, 8.607, 11.028], [4.264, 2.882, 5.938], [7.805, 0.562, 5.992], [8.265, 0.832, 7.537], [9.872, 2.605, 10.058], [6.143, 2.113, 9.59], [6.594, 4.697, 9.402], [6.435, 10.212, 5.988], [4.238, 3.925, 7.196], [2.784, 5.675, 12.928], [4.31, 6.599, 7.076], [3.196, 6.666, 11.706], [3.308, 7.849, 6.786], [3.057, 2.716, 12.431], [1.064, 8.026, 8.801], [9.726, 0.988, 9.725], [7.058, 3.302, 5.675], [8.105, 8.444, 10.106], [5.048, 0.474, 15.503], [5.545, 3.432, 5.059], [0.199, 7.421, 7.572], [2.091, 1.461, 12.274], [5.171, 7.354, 19.732], [0.618, 9.269, 15.115], [4.885, 3.428, 22.125], [1.004, 3.431, 23.6], [6.562, 6.656, 18.044], [6.106, 9.279, 15.722], [6.301, 5.183, 21.642], [3.771, 5.178, 21.837], [3.445, -0.073, 23.648], [8.434, 4.764, 15.355], [7.549, 1.677, 23.226], [1.049, 5.172, 19.469], [9.022, 5.179, 21.838], [7.55, 8.677, 23.226], [0.748, 3.904, 15.039], [2.831, 1.045, 18.759], [10.318, 3.38, 19.994], [8.694, 6.927, 23.649], [6.254, 3.431, 23.598], [6.298, 1.681, 21.64], [4.71, 1.455, 19.296], [2.3, 8.676, 23.227], [3.927, 5.592, 14.06], [7.999, 5.254, 18.204], [2.3, 5.177, 23.228], [4.887, 6.929, 22.127], [2.874, 8.588, 16.766], [6.312, 3.368, 15.084], [2.3, 1.678, 23.226], [1.004, -0.069, 23.599], [10.18, 0.123, 20.028], [10.137, 3.428, 22.126], [10.136, 6.93, 22.126], [1.003, 6.933, 23.602], [1.049, 1.682, 21.642], [6.647, 0.639, 19.071], [5.468, 8.733, 17.724], [10.039, 8.735, 19.271], [9.304, 8.271, 15.372], [3.772, 8.677, 21.838], [4.516, 10.036, 20.016], [1.353, 2.803, 16.443], [8.695, -0.073, 23.648], [5.01, 3.355, 19.965], [1.259, 9.986, 16.902], [5.088, 2.486, 17.633], [3.445, 6.925, 23.65], [3.771, 1.68, 21.836], [10.378, 6.821, 19.931], [9.022, 8.679, 21.838], [4.672, 2.396, 15.606], [3.446, 3.427, 23.651], [7.211, 7.388, 16.262], [10.136, -0.071, 22.124], [7.956, 8.126, 19.055], [6.371, 9.2, 19.561], [9.884, 9.277, 17.39], [4.885, -0.071, 22.125], [6.253, -0.068, 23.598], [1.051, 5.183, 21.643], [9.022, 1.679, 21.836], [6.253, 6.932, 23.601], [3.41, 8.233, 18.692], [1.05, 8.682, 21.642], [10.255, 6.77, 16.389], [10.884, 1.464, 17.72], [7.55, 5.177, 23.227], [6.3, 8.681, 21.643], [1.559, 9.082, 18.851], [3.14, 3.718, 16.568], [8.696, 3.427, 23.65], [1.137, 1.727, 19.534], [1.456, 6.28, 13.612], [8.214, 2.632, 16.886], [5.251, 8.316, 14.334], [2.183, 6.153, 15.958], [8.81, 7.129, 13.888], [9.991, 4.731, 13.142], [9.338, 5.292, 16.905], [7.901, 9.758, 14.948], [7.908, 2.832, 19.13], [10.905, 4.518, 17.622], [1.093, 9.127, 12.313], [2.342, 4.198, 12.334], [8.668, 0.687, 12.77], [5.025, 5.489, 17.62], [6.45, 6.13, 14.014], [2.504, 6.421, 18.702], [4.077, 4.072, 18.341], [2.755, 10.167, 13.664], [2.09, 1.026, 15.759], [9.23, 8.747, 11.264]]}, "run_times": ["melt and quench of 2 cells with the learned potential PET-MAD, 64 runs (164 atoms): 3,773 to 7,438 s each on 4 vCPUs (AMD EPYC).", "r²SCAN relaxation, 128 runs (164 atoms): 340 to 8,489 s each on 16 vCPUs (AMD EPYC, Intel Xeon).", "HSE06 single point, 4 runs (164 atoms): 819 to 1,460 s each on 16 vCPUs (AMD EPYC)."]}